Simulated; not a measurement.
{"formula": "RuAsS", "space_group": "P2_1/c", "property": "lattice thermal conductivity", "of": {"temperature_K": 300}, "method": {"name": "the phonons' Boltzmann equation with three-phonon, four-phonon and isotope scattering, and wave-like tunnelling between branches, on forces from r²SCAN", "program": "The DFT code, phono3py 4.13 and FourPhonon 1.3, with our own scripts for the force constants", "known_error": "In our test of r²SCAN near 300 K on 44 crystals that are bonded in three dimensions, it lay typically 13% above single crystals' measured values and 50% above polycrystals', and one in ten was off by a factor of 2."}, "notes": ["The conductivity is a mean over directions, for the perfect lattice as it is at 0 K, whether or not that survives to this temperature.", "The force constants were fitted to the forces in 118 randomly displaced supercells, with Born charges found by perturbation theory with r²SCAN.", "The strongest bonds set the cubic forces' share, which says little of a loosely held atom.", "The carriers' medians are weighted by the heat that each mode carries, and that of the free path needn't be the product of the other two. These medians follow whichever modes still carry the heat, so more scattering can raise them.", "Branches are counted from the lowest at each wavevector.", "The phonons' mesh has 729 wavevectors, and a listed mode's share of the heat is that of all its equivalent wavevectors together. The modes nearest Γ also stand for the longer waves that the mesh misses, so their shares, and those of the lowest frequencies, depend on the mesh.", "The grains' walls are taken to scatter every phonon. The values by axis within one grain include tunnelling.", "The crystal is taken as perfectly ordered, and any mixing of its elements on one kind of site, as in a solid solution, would usually lower the conductivity, and greatly if their masses differ widely.", "Wavevectors q are in the reciprocal axes of the conventional cell."], "structure": {"cell": {"a": 5.924, "b": 5.91, "c": 5.97, "beta": 111.15}, "sites": [["Ru", "4e", 0.216, 0.0052, 0.2036], ["As", "4e", 0.35, 0.6259, 0.1283], ["S", "4e", 0.1573, 0.126, 0.815]], "relaxed_in": "r²SCAN", "starting_structure": "a calculated one from the Materials Project"}, "values": {"conductivity_W_per_m_K": 32, "conductivity_by_axis_W_per_m_K": {"a": 33, "b": 29, "c": 34}, "principal_conductivities_W_per_m_K": [29, 32, 36], "isotopically_pure_conductivity_W_per_m_K": 34, "conductivity_in_100_nm_grains_W_per_m_K": 15, "conductivity_by_axis_within_one_100_nm_grain_W_per_m_K": {"a": 15, "b": 14, "c": 16}, "frequency_below_which_heat_is_carried_in_100_nm_grains_cm-1": {"50%": 122, "90%": 201}, "percent_of_heat_by_the_lowest_three_branches_in_100_nm_grains": 64, "lattice_thermal_diffusivity_mm2_per_s": 15, "isochoric_heat_capacity_MJ_per_m3_K": 2.22, "heat_carriers": {"median_free_path_nm": 110, "median_speed_km_per_s": 3.6, "median_lifetime_ps": 27, "percent_of_heat_capacity_that_carries_half_the_heat": 1.8}, "frequency_below_which_heat_is_carried_cm-1": {"50%": 94, "90%": 166}, "percent_of_heat_by_frequency_cm-1": {"0 to 25": 6, "25 to 50": 15, "50 to 75": 17, "75 to 100": 16, "100 to 125": 17, "125 to 150": 15, "150 to 175": 6, "175 to 200": 3, "200 to 225": 2, "over 225": 3}, "percent_of_heat_by_branch": {"1": 31, "2": 22, "3": 26, "4": 5, "5": 4, "6": 2, "7 to 36": 10}, "modes_that_carry_the_most_heat": [{"branch": 3, "at": "q = (1/9, 0, −1/9)", "equivalent_wavevectors": 2, "frequency_cm-1": 48, "speed_km_per_s": 6.3, "lifetime_ps": 140, "percent_of_heat": 1.9}, {"branch": 1, "at": "q = (1/9, 0, 0)", "equivalent_wavevectors": 2, "frequency_cm-1": 24, "speed_km_per_s": 3.6, "lifetime_ps": 340, "percent_of_heat": 1.5}, {"branch": 3, "at": "q = (0, 1/9, 1/9)", "equivalent_wavevectors": 4, "frequency_cm-1": 60, "speed_km_per_s": 6.4, "lifetime_ps": 62, "percent_of_heat": 1.4}, {"branch": 3, "at": "q = (0, 0, 1/9)", "equivalent_wavevectors": 2, "frequency_cm-1": 45, "speed_km_per_s": 6.8, "lifetime_ps": 95, "percent_of_heat": 1.4}, {"branch": 1, "at": "q = (0, 0, 1/9)", "equivalent_wavevectors": 2, "frequency_cm-1": 24, "speed_km_per_s": 3.9, "lifetime_ps": 270, "percent_of_heat": 1.3}, {"branch": 1, "at": "q = (0, 1/9, 0)", "equivalent_wavevectors": 2, "frequency_cm-1": 21, "speed_km_per_s": 3.4, "lifetime_ps": 340, "percent_of_heat": 1.3}, {"branch": 3, "at": "q = (1/9, 0, 0)", "equivalent_wavevectors": 2, "frequency_cm-1": 46, "speed_km_per_s": 6.8, "lifetime_ps": 85, "percent_of_heat": 1.3}, {"branch": 3, "at": "q = (1/9, 1/9, 0)", "equivalent_wavevectors": 4, "frequency_cm-1": 60, "speed_km_per_s": 6.4, "lifetime_ps": 53, "percent_of_heat": 1.2}], "heat_capacity_weighted_anharmonic_linewidth_percent_of_frequency": 0.3, "cubic_forces_at_classical_thermal_displacements_percent_of_harmonic": 11, "four_phonon_percent_of_heat_carrying_phonons_scattering": 2, "tunnelling_percent_of_conductivity": 0}, "ground_state": {"method": "r²SCAN", "program": "dft", "energy_above_hull_meV_per_atom": 0, "magnetic_order": "none"}, "notes_on_the_results": {"notes": ["The direction of the lowest principal value lies along b.", "The conductivity would be 2% higher without four-phonon scattering, and unchanged in the relaxation-time approximation.", "Our own correction for the longest sound waves, which phono3py's mesh samples poorly, gives 10% of the conductivity.", "By the fitted force constants, the lowest optical mode at Γ is 142 cm⁻¹, with 65% of its kinetic energy on As, 24% on Ru and 11% on S; and the lowest mode of the waves that double the cell, at q = (1/2, 0, 0), is 91 cm⁻¹, moving the atoms mostly along c, with 50% of its kinetic energy on Ru, 32% on As and 18% on S. A mode can be low because its atoms are heavy, so these shares needn't show which atom is held most loosely.", "A separate calculation of its harmonic spectrum, by frozen waves, found no imaginary mode at its own wavevectors.", "The remaining notes are on the crystal's structure and ground state.", "At its size, the gap in r²SCAN is typically 20 to 40% too narrow, by our tests, and can be under half the real one."]}, "run_times": {"this_property": ["Drawing of randomly displaced supercells: 1 s on 4 vCPUs (AMD EPYC).", "r²SCAN single point, 94 runs: from 9 s (60 atoms, 6 k-points) to 31 s (60 atoms, 16 k-points) on 16 vCPUs (AMD EPYC), summing to 22 min.", "r²SCAN single point, 28 runs (36 atoms): from 15 s (2×2×2 k-mesh) to 27 s (12 k-points) on 4 vCPUs (AMD EPYC), summing to 9.4 min.", "r²SCAN DFPT permittivity and Born charges with their ground state (12 atoms, 128 k-points, further k-points of its own for the field's response): 31 s on 16 vCPUs (AMD EPYC).", "phono3py and FourPhonon, phonon Boltzmann transport with three-phonon scattering and randomly sampled four-phonon processes, after a fit of force constants to given forces (12 atoms, 729 three-phonon q-points): 8.5 min on 16 vCPUs (AMD EPYC).", "Together these used 8.9 vCPU-hours."]}}